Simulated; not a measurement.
{"material": "Ni₃B on GaN(10-10)", "family": "contacts to nitride semiconductors", "design": {"semiconductor": "GaN", "face": "(10-10)", "contact": "Ni3B"}, "name": "Ni₃B on GaN(10-10)", "semiconductor": "GaN", "semiconductor_face": "(10-10)", "contact": "Ni3B", "contact_structure": "relaxed from COD 8102955", "contact_space_group": "Pnma", "spin": "none, so any magnetic order is left out", "terminating_element": null, "segregated_element": null, "method": "Periodic cells of alternating semiconductor and contact, each with two interfaces and its own orientation of the contact, which takes the strain. The learned potential PET-MAD chose each cell's endings and arrangement. Our DFT code then relaxed all but the semiconductor's middle in r²SCAN (PAW, 480 eV). A barrier joins r²SCAN's Fermi level to the bulk's HSE06 band edges through the electrostatic potential in that middle, with spin–orbit coupling in the valence edge. It and the interface energy are means of the cell's two interfaces. The interface energy is against the bulk semiconductor and the strained contact, whose strain energy is the learned potential's, at the chemical potentials given, which are in the middle of any range that is left free, and against the pure element for any added atoms. That with no reservoir has each cell at the potentials that favour it least, of those that the two crystals allow. A relaxation has settled once its forces are under 0.12 eV/Å and the next step promises under 0.03 eV, or once they are under 0.35 eV/Å and two steps have gained under 0.03 eV.", "check_against_measurements": {"summary": "This method failed its comparison with measurements on such contacts. Against published electron barriers of 13 contacts on GaN and AlN, it was 1.16 eV off (root mean square), though studies of n-type and p-type layers differ by more than that among themselves. Within one study, the difference between two contacts was 1.00 eV off, which is worse than the 0.42 eV of predicting none. AlGaN₂, BN, most compounds and interface energies are unchecked. That comparison came before the search was made to favour stoichiometric faces, and a rerun of most of its cases was still worse than predicting none. The calculated gaps of GaN and AlN are 3.15 and 5.61 eV, against a measured 3.43 (Liu et al., MRS Proceedings) and 6.02 (Physical Review B 82, 075208, 2010). So these values are this method's, and aren't known to be a real contact's.", "properties": {}}, "notes": ["every interface is clean and at 0 K; the search lets the outer 3 to 4 Å of each crystal mix, which for a reactive metal can take up most or all of the contact, as that may be only 11 Å thick", "the search is short and can miss the lowest arrangement, and the barriers have no image lowering or band bending", "the k-mesh is shifted to leave out the zone's centre, so states at a band's very edge aren't sampled; a negative barrier means that the Fermi level lies in the band, and its size is rough", "VASP supplied the band edges' small steps from the k-mesh to the true extrema, and the spin–orbit shift", "in choosing the cells, any more or less N than a stoichiometric face has was priced at whichever end of the semiconductor's range of chemical potentials favours it least"], "electron_barrier_eV": 1.03, "hole_barrier_eV": 2.12, "hse06_band_gap_eV": 3.15, "interface_energy_J_per_m2": 1.98, "interface_energy_with_no_reservoir_J_per_m2": 2.12, "values_are": "means over the cells", "cells_without_a_result": 0, "barrier_standard_error_eV": 0.19, "barrier_standard_error_is": "from the 0.27 eV by which such a contact's cells usually scatter", "chemical_potentials_against_the_elements_eV": {"Ga": -0.65, "N": -0.65, "Ni": -0.16, "B": -0.48}, "cells": [{"contact_face": "(001)", "contact_strains_percent": [1.1, -2.8], "area_angstrom2": 33.1, "formula": "B15Ga32N32Ni41", "electron_barrier_eV": 0.87, "hole_barrier_eV": 2.28, "interface_energy_J_per_m2": 1.84, "rough_electron_barriers_at_the_semiconductors_upper_and_lower_faces_from_the_field_in_its_middle_eV": [0.72, 1.02], "k_mesh": [6, 4, 1], "largest_force_eV_per_angstrom": 0.068, "relaxation_settled": true, "thickest_mixed_layer_angstrom": 0.0, "contact_atoms": 56, "contact_atoms_over_3.6_angstrom_from_the_semiconductors": 37, "structure_from_the_learned_potential": {"lattice_angstrom": [[0.0, 5.194, 0.0], [-6.377, 0.0, 0.0], [0.088, -1.159, 37.88]], "species": ["Ni", "Ni", "Ni", "B", "B", "Ni", "Ni", "Ni", "Ni", "Ni", "B", "Ga", "Ga", "N", "N", "N", "Ga", "Ga", "N", "N", "Ga", "N", "Ga", "Ga", "N", "Ga", "N", "N", "N", "Ga", "Ga", "Ga", "N", "Ga", "N", "Ga", "N", "Ga", "N", "Ga", "N", "Ga", "N", "Ga", "N", "Ga", "N", "Ga", "N", "Ga", "N", "Ga", "N", "Ga", "N", "Ga", "N", "Ga", "N", "Ga", "N", "Ga", "N", "Ga", "N", "Ga", "N", "Ga", "N", "N", "Ga", "N", "N", "Ga", "Ga", "B", "B", "Ni", "Ni", "Ni", "Ni", "Ni", "Ni", "B", "B", "Ni", "Ni", "Ni", "Ni", "Ni", "Ni", "B", "B", "Ni", "Ni", "Ni", "Ni", "Ni", "Ni", "B", "B", "Ni", "Ni", "Ni", "Ni", "Ni", "Ni", "B", "B", "Ni", "Ni", "Ni", "Ni", "Ni", "Ni", "B", "B", "Ni", "Ni", "Ni"], "cartesian_positions_angstrom": [[-4.12, 0.081, -15.262], [-0.206, 0.196, -15.235], [-2.144, 1.662, -15.157], [-5.364, 3.768, -14.887], [-2.208, 4.968, -14.48], [-5.338, 1.934, -14.124], [-0.918, 3.496, -13.974], [-3.347, 3.376, -13.79], [-5.451, 4.768, -13.082], [-3.232, 0.81, -13.043], [-1.035, 5.225, -12.982], [-1.72, 2.641, -12.006], [-4.76, 2.68, -11.921], [-1.607, 0.7, -11.889], [-4.701, 0.726, -11.866], [-1.612, 3.223, -10.16], [-1.597, 5.175, -10.1], [-4.77, 5.194, -10.087], [-4.78, 3.239, -10.084], [-0.005, 0.626, -9.197], [-0.015, 2.577, -9.206], [-3.173, 0.63, -9.175], [-3.184, 2.578, -9.177], [-0.001, 5.187, -7.345], [-0.008, 3.228, -7.373], [-3.184, 5.188, -7.332], [-3.185, 3.232, -7.355], [-4.785, 0.635, -6.437], [-1.59, 0.636, -6.431], [-4.787, 2.591, -6.438], [-1.592, 2.59, -6.429], [-4.783, 0.0, -4.59], [-4.784, 3.238, -4.606], [-1.593, -0.0, -4.587], [-1.594, 3.238, -4.6], [0.0, 2.599, -3.682], [0.0, 0.642, -3.682], [-3.188, 2.599, -3.682], [-3.188, 0.642, -3.682], [-3.188, 0.002, -1.841], [-3.188, 3.239, -1.841], [0.0, 0.002, -1.841], [0.0, 3.239, -1.841], [-4.783, 2.599, -0.92], [-4.783, 0.642, -0.92], [-1.594, 2.599, -0.92], [-1.594, 0.642, -0.92], [-1.594, 0.002, 0.92], [-1.594, 3.239, 0.92], [-4.783, 0.002, 0.92], [-4.783, 3.239, 0.92], [-3.188, 2.599, 1.841], [-3.188, 0.642, 1.841], [0.0, 2.599, 1.841], [0.0, 0.642, 1.841], [0.0, 0.002, 3.682], [0.0, 3.239, 3.682], [-3.188, 0.002, 3.682], [-3.188, 3.239, 3.682], [-1.595, 2.597, 4.58], [-1.602, 0.64, 4.619], [-4.773, 2.602, 4.585], [-4.787, 0.645, 4.611], [-4.799, 5.187, 6.432], [-1.567, 3.236, 6.42], [-1.633, 5.186, 6.452], [-4.747, 3.24, 6.436], [-6.356, 2.532, 7.284], [-0.04, 0.586, 7.374], [-3.224, 0.707, 7.4], [-3.14, 2.659, 7.373], [-6.156, 3.141, 9.061], [-2.946, 3.538, 9.12], [-0.042, 5.077, 9.183], [-3.571, 0.246, 9.241], [-5.326, 2.61, 10.04], [-2.128, 3.813, 10.254], [-3.382, 2.341, 10.662], [-0.867, 2.329, 10.719], [-5.206, 0.825, 10.847], [-0.904, 4.867, 11.44], [-3.254, 4.883, 11.664], [-5.274, 3.351, 11.897], [-2.057, 1.266, 12.034], [-5.245, 5.183, 12.654], [-2.073, 3.091, 12.818], [-0.122, 1.498, 12.963], [-4.033, 1.571, 12.982], [-4.044, 4.141, 13.871], [-0.129, 4.171, 13.825], [-2.085, 0.48, 13.936], [-5.29, 2.601, 14.232], [-2.078, 3.83, 14.728], [-5.26, 0.767, 15.048], [-0.867, 2.278, 15.157], [-3.278, 2.269, 15.182], [-0.868, 4.87, 16.018], [-3.277, 4.872, 16.033], [-5.264, 3.354, 16.125], [-2.068, 1.233, 16.447], [-5.261, 5.19, 16.929], [-2.071, 3.065, 17.257], [-0.089, 1.552, 17.354], [-4.057, 1.554, 17.366], [-4.056, 4.147, 18.213], [-0.089, 4.151, 18.211], [-2.074, 0.464, 18.322], [-5.263, 2.594, 18.647], [-2.076, 3.824, 19.14], [-5.262, 0.757, 19.444], [-0.863, 2.268, 19.538], [-3.287, 2.27, 19.556], [-0.865, 4.873, 20.402], [-3.288, 4.88, 20.407], [-5.27, 3.361, 20.533], [-2.073, 1.226, 20.819], [-5.239, 5.199, 21.326], [-2.056, 3.07, 21.582], [-0.084, 1.549, 21.724], [-4.031, 1.571, 21.769]]}, "structure_relaxed_in_r2scan": {"lattice_angstrom": [[0.0, 5.194, 0.0], [-6.377, 0.0, 0.0], [0.088, -1.181, 37.884]], "species": ["Ni", "Ni", "Ni", "B", "B", "Ni", "Ni", "Ni", "Ni", "Ni", "B", "Ga", "Ga", "N", "N", "N", "Ga", "Ga", "N", "N", "Ga", "N", "Ga", "Ga", "N", "Ga", "N", "N", "N", "Ga", "Ga", "Ga", "N", "Ga", "N", "Ga", "N", "Ga", "N", "Ga", "N", "Ga", "N", "Ga", "N", "Ga", "N", "Ga", "N", "Ga", "N", "Ga", "N", "Ga", "N", "Ga", "N", "Ga", "N", "Ga", "N", "Ga", "N", "Ga", "N", "Ga", "N", "Ga", "N", "N", "Ga", "N", "N", "Ga", "Ga", "B", "B", "Ni", "Ni", "Ni", "Ni", "Ni", "Ni", "B", "B", "Ni", "Ni", "Ni", "Ni", "Ni", "Ni", "B", "B", "Ni", "Ni", "Ni", "Ni", "Ni", "Ni", "B", "B", "Ni", "Ni", "Ni", "Ni", "Ni", "Ni", "B", "B", "Ni", "Ni", "Ni", "Ni", "Ni", "Ni", "B", "B", "Ni", "Ni", "Ni"], "cartesian_positions_angstrom": [[-4.121, 0.084, -15.264], [-0.222, 0.212, -15.233], [-2.163, 1.666, -15.198], [-5.373, 3.772, -14.894], [-2.202, 4.983, -14.472], [-5.319, 1.939, -14.136], [-0.918, 3.495, -13.967], [-3.336, 3.373, -13.781], [-5.428, 4.739, -13.112], [-3.226, 0.791, -13.035], [-1.008, 5.241, -13.014], [-1.714, 2.646, -12.007], [-4.776, 2.676, -11.922], [-1.574, 0.703, -11.899], [-4.732, 0.744, -11.853], [-1.615, 3.237, -10.149], [-1.593, 5.186, -10.106], [-4.77, 5.212, -10.097], [-4.783, 3.259, -10.078], [-0.005, 0.64, -9.187], [-0.016, 2.589, -9.212], [-3.169, 0.643, -9.172], [-3.189, 2.59, -9.184], [-0.002, 5.193, -7.353], [-0.009, 3.236, -7.368], [-3.183, 5.194, -7.343], [-3.186, 3.239, -7.351], [-4.784, 0.64, -6.436], [-1.59, 0.64, -6.427], [-4.788, 2.596, -6.444], [-1.594, 2.595, -6.434], [-4.783, 0.001, -4.599], [-4.784, 3.238, -4.602], [-1.593, -0.0, -4.594], [-1.594, 3.239, -4.596], [0.0, 2.599, -3.682], [0.0, 0.642, -3.682], [-3.188, 2.599, -3.682], [-3.188, 0.642, -3.682], [-3.188, 0.002, -1.841], [-3.188, 3.239, -1.841], [0.0, 0.002, -1.841], [0.0, 3.239, -1.841], [-4.783, 2.599, -0.92], [-4.783, 0.642, -0.92], [-1.594, 2.599, -0.92], [-1.594, 0.642, -0.92], [-1.594, 0.002, 0.92], [-1.594, 3.239, 0.92], [-4.783, 0.002, 0.92], [-4.783, 3.239, 0.92], [-3.188, 2.599, 1.841], [-3.188, 0.642, 1.841], [0.0, 2.599, 1.841], [0.0, 0.642, 1.841], [0.0, 0.002, 3.682], [0.0, 3.239, 3.682], [-3.188, 0.002, 3.682], [-3.188, 3.239, 3.682], [-1.595, 2.596, 4.587], [-1.604, 0.64, 4.612], [-4.772, 2.603, 4.592], [-4.787, 0.646, 4.606], [-4.803, 5.196, 6.439], [-1.564, 3.242, 6.415], [-1.64, 5.192, 6.457], [-4.743, 3.249, 6.427], [-6.351, 2.54, 7.286], [-0.047, 0.6, 7.36], [-3.229, 0.717, 7.392], [-3.141, 2.665, 7.376], [-6.124, 3.166, 9.05], [-2.925, 3.55, 9.104], [-0.035, 5.103, 9.194], [-3.586, 0.247, 9.256], [-5.324, 2.64, 10.054], [-2.097, 3.782, 10.23], [-3.36, 2.31, 10.668], [-0.871, 2.28, 10.736], [-5.212, 0.856, 10.868], [-0.901, 4.852, 11.422], [-3.258, 4.884, 11.656], [-5.278, 3.34, 11.904], [-2.058, 1.25, 12.046], [-5.241, 5.177, 12.662], [-2.076, 3.089, 12.815], [-0.126, 1.486, 12.99], [-4.037, 1.569, 12.994], [-4.05, 4.116, 13.867], [-0.134, 4.154, 13.82], [-2.094, 0.473, 13.928], [-5.296, 2.581, 14.25], [-2.079, 3.817, 14.726], [-5.259, 0.741, 15.049], [-0.868, 2.273, 15.181], [-3.275, 2.263, 15.2], [-0.872, 4.871, 16.013], [-3.273, 4.868, 16.027], [-5.263, 3.344, 16.13], [-2.07, 1.23, 16.465], [-5.265, 5.184, 16.925], [-2.074, 3.066, 17.275], [-0.092, 1.538, 17.374], [-4.063, 1.537, 17.38], [-4.06, 4.15, 18.212], [-0.092, 4.148, 18.208], [-2.079, 0.477, 18.335], [-5.263, 2.598, 18.647], [-2.078, 3.834, 19.14], [-5.265, 0.757, 19.459], [-0.864, 2.279, 19.55], [-3.29, 2.286, 19.564], [-0.865, 4.868, 20.404], [-3.294, 4.881, 20.41], [-5.276, 3.355, 20.54], [-2.07, 1.227, 20.808], [-5.234, 5.19, 21.344], [-2.056, 3.07, 21.595], [-0.085, 1.532, 21.733], [-4.034, 1.576, 21.765]]}}, {"contact_face": "(010)", "contact_strains_percent": [1.1, -2.1], "area_angstrom2": 66.2, "formula": "B32Ga64N64Ni90", "electron_barrier_eV": 1.19, "hole_barrier_eV": 1.96, "interface_energy_J_per_m2": 2.12, "k_mesh": [6, 2, 1], "largest_force_eV_per_angstrom": 0.078, "relaxation_settled": true, "thickest_mixed_layer_angstrom": 0.0, "contact_atoms": 122, "contact_atoms_over_3.6_angstrom_from_the_semiconductors": 84, "structure_from_the_learned_potential": {"lattice_angstrom": [[0.0, 5.194, 0.0], [-12.754, 0.0, 0.0], [-4.349, -0.007, 39.464]], "species": ["Ni", "Ni", "Ni", "Ni", "Ni", "Ni", "B", "B", "B", "Ni", "Ni", "B", "B", "Ni", "B", "Ni", "Ni", "Ni", "Ni", "Ni", "Ni", "Ni", "Ni", "Ni", "B", "Ga", "N", "Ga", "Ga", "N", "N", "Ga", "N", "N", "Ga", "Ga", "N", "N", "N", "Ga", "Ga", "Ga", "N", "N", "Ga", "Ga", "Ga", "N", "N", "N", "Ga", "N", "N", "N", "Ga", "Ga", "Ga", "Ga", "N", "Ga", "N", "Ga", "N", "Ga", "N", "Ga", "N", "Ga", "N", "Ga", "N", "Ga", "N", "Ga", "N", "Ga", "N", "Ga", "N", "Ga", "N", "Ga", "N", "Ga", "N", "Ga", "N", "Ga", "N", "Ga", "N", "Ga", "N", "Ga", "N", "Ga", "N", "Ga", "N", "Ga", "N", "Ga", "N", "Ga", "N", "Ga", "N", "Ga", "N", "Ga", "N", "Ga", "N", "Ga", "N", "Ga", "N", "Ga", "N", "Ga", "N", "Ga", "Ga", "Ga", "N", "N", "N", "Ga", "N", "N", "N", "Ga", "Ga", "Ga", "N", "N", "Ga", "Ga", "Ga", "N", "N", "N", "Ga", "Ga", "N", "N", "Ga", "N", "N", "Ga", "Ga", "N", "Ga", "B", "Ni", "Ni", "Ni", "Ni", "Ni", "Ni", "Ni", "Ni", "Ni", "B", "Ni", "B", "B", "Ni", "Ni", "B", "B", "B", "Ni", "Ni", "Ni", "Ni", "Ni", "Ni", "Ni", "Ni", "Ni", "Ni", "Ni", "Ni", "Ni", "Ni", "Ni", "Ni", "Ni", "Ni", "B", "B", "B", "B", "B", "B", "Ni", "Ni", "Ni", "Ni", "Ni", "Ni", "Ni", "Ni", "Ni", "Ni", "Ni", "Ni", "Ni", "Ni", "Ni", "Ni", "Ni", "Ni", "B", "B", "B", "B", "B", "B", "Ni", "Ni", "Ni", "Ni", "Ni", "Ni", "Ni", "Ni", "Ni", "Ni", "Ni", "Ni", "Ni", "Ni", "Ni", "Ni", "Ni", "Ni", "B", "B", "B", "B", "B", "B", "Ni", "Ni", "Ni", "Ni", "Ni", "Ni"], "cartesian_positions_angstrom": [[-4.867, 0.93, -14.434], [-0.586, 0.898, -14.419], [-9.114, 0.907, -14.379], [-1.443, 3.549, -14.383], [-9.935, 3.537, -14.353], [-5.702, 3.577, -14.322], [-10.418, 1.938, -13.275], [-6.056, 1.988, -13.208], [-1.766, 1.956, -13.228], [-3.579, 2.772, -13.211], [-12.2, 2.749, -13.201], [-4.481, 4.616, -13.156], [-0.284, 4.58, -13.143], [-7.882, 2.796, -13.09], [-8.832, 4.595, -13.072], [-2.623, 0.151, -13.087], [-11.168, 0.109, -13.027], [-6.95, 0.168, -12.971], [-4.734, 1.038, -12.068], [-0.551, 0.95, -11.972], [-9.148, 1.027, -11.939], [-1.459, 3.42, -11.953], [-10.118, 3.338, -11.896], [-5.491, 3.442, -11.884], [-8.236, 2.677, -11.215], [-11.1, 5.23, -10.263], [-11.055, 3.302, -10.136], [-7.964, 5.248, -10.126], [-1.659, 5.199, -10.107], [-4.845, 3.208, -10.078], [-1.601, 3.273, -10.083], [-4.839, 5.143, -10.01], [-7.946, 3.246, -9.968], [-12.725, 0.681, -9.337], [-12.695, 2.64, -9.333], [-3.202, 2.588, -9.27], [-3.218, 0.639, -9.191], [-9.576, 0.653, -9.155], [-6.416, 0.62, -9.116], [-6.343, 2.551, -9.097], [-9.628, 2.593, -9.088], [-12.738, 5.196, -7.424], [-12.736, 3.239, -7.432], [-3.195, 3.224, -7.393], [-3.186, 5.176, -7.339], [-9.579, 5.185, -7.32], [-6.392, 5.169, -7.281], [-6.377, 3.222, -7.292], [-9.565, 3.24, -7.286], [-1.574, 0.637, -6.478], [-1.579, 2.601, -6.488], [-11.182, 0.648, -6.449], [-4.776, 0.631, -6.426], [-7.987, 0.634, -6.408], [-11.188, 2.603, -6.43], [-4.758, 2.587, -6.42], [-7.975, 2.583, -6.393], [-4.779, -0.003, -4.582], [-4.779, 3.238, -4.592], [-1.588, 0.002, -4.612], [-1.592, 3.234, -4.631], [-11.166, 0.003, -4.597], [-11.166, 3.242, -4.597], [-7.974, -0.004, -4.572], [-7.971, 3.241, -4.576], [-6.377, 2.599, -3.682], [-6.377, 0.642, -3.682], [-3.188, 2.599, -3.682], [-3.188, 0.642, -3.682], [0.0, 2.599, -3.682], [0.0, 0.642, -3.682], [-9.565, 2.599, -3.682], [-9.565, 0.642, -3.682], [-3.188, 0.002, -1.841], [-3.188, 3.239, -1.841], [0.0, 0.002, -1.841], [0.0, 3.239, -1.841], [-9.565, 0.002, -1.841], [-9.565, 3.239, -1.841], [-6.377, 0.002, -1.841], [-6.377, 3.239, -1.841], [-4.783, 2.599, -0.92], [-4.783, 0.642, -0.92], [-1.594, 2.599, -0.92], [-1.594, 0.642, -0.92], [-11.16, 2.599, -0.92], [-11.16, 0.642, -0.92], [-7.971, 2.599, -0.92], [-7.971, 0.642, -0.92], [-1.594, 0.002, 0.92], [-1.594, 3.239, 0.92], [-11.16, 0.002, 0.92], [-11.16, 3.239, 0.92], [-7.971, 0.002, 0.92], [-7.971, 3.239, 0.92], [-4.783, 0.002, 0.92], [-4.783, 3.239, 0.92], [-3.188, 2.599, 1.841], [-3.188, 0.642, 1.841], [0.0, 2.599, 1.841], [0.0, 0.642, 1.841], [-9.565, 2.599, 1.841], [-9.565, 0.642, 1.841], [-6.377, 2.599, 1.841], [-6.377, 0.642, 1.841], [0.0, 0.002, 3.682], [0.0, 3.239, 3.682], [-9.565, 0.002, 3.682], [-9.565, 3.239, 3.682], [-6.377, 0.002, 3.682], [-6.377, 3.239, 3.682], [-3.188, 0.002, 3.682], [-3.188, 3.239, 3.682], [-1.597, 2.596, 4.582], [-1.599, 0.643, 4.591], [-11.156, 2.595, 4.572], [-11.16, 0.646, 4.575], [-7.964, 2.603, 4.598], [-7.966, 0.647, 4.597], [-4.789, 2.602, 4.614], [-4.786, 0.639, 4.631], [-11.155, 5.186, 6.393], [-1.62, 5.191, 6.419], [-7.942, 5.206, 6.43], [-11.144, 3.238, 6.407], [-1.602, 3.235, 6.426], [-7.947, 3.251, 6.449], [-4.799, 5.205, 6.489], [-4.804, 3.241, 6.479], [-9.566, 0.651, 7.286], [-0.001, 0.633, 7.291], [-12.738, 2.581, 7.28], [-9.55, 2.597, 7.318], [-3.192, 2.588, 7.339], [-3.184, 0.636, 7.391], [-6.396, 0.65, 7.435], [-6.392, 2.609, 7.43], [-9.502, 5.201, 9.089], [-0.036, 5.161, 9.096], [-12.715, 3.23, 9.114], [-9.554, 3.261, 9.151], [-3.159, 3.249, 9.192], [-3.175, 5.197, 9.269], [-6.438, 5.252, 9.338], [-6.407, 3.292, 9.348], [-11.186, 0.662, 9.965], [-1.536, 2.56, 10.008], [-1.535, 0.625, 10.076], [-4.776, 0.69, 10.082], [-4.712, 2.615, 10.111], [-11.164, 2.664, 10.117], [-8.08, 0.717, 10.142], [-8.036, 2.646, 10.269], [-10.903, 0.09, 11.212], [-0.914, 0.849, 11.886], [-9.024, 0.742, 11.897], [-4.935, 0.826, 11.949], [-9.999, 3.629, 11.942], [-5.856, 3.538, 11.961], [-1.661, 3.62, 12.074], [-12.196, 2.767, 12.978], [-7.983, 2.703, 13.027], [-3.779, 2.75, 13.078], [-10.316, 1.999, 13.07], [-11.269, 0.199, 13.088], [-6.113, 1.98, 13.141], [-1.928, 2.01, 13.169], [-6.942, 0.145, 13.198], [-2.818, 0.161, 13.209], [-4.641, 4.553, 13.22], [-0.345, 4.584, 13.206], [-8.727, 4.535, 13.275], [-0.692, 0.977, 14.322], [-9.217, 0.936, 14.352], [-4.952, 0.951, 14.382], [-10.032, 3.501, 14.379], [-5.809, 3.489, 14.414], [-1.527, 3.524, 14.44], [-12.165, 4.265, 15.172], [-11.343, 1.662, 15.173], [-2.833, 1.671, 15.206], [-7.103, 1.645, 15.207], [-3.682, 4.24, 15.215], [-7.928, 4.253, 15.216], [-4.866, 2.425, 16.452], [-9.124, 2.429, 16.438], [-0.6, 2.43, 16.443], [-5.883, 5.033, 16.443], [-10.144, 5.039, 16.424], [-1.626, 5.056, 16.433], [-6.716, 3.19, 16.439], [-10.973, 3.199, 16.418], [-2.451, 3.207, 16.448], [-8.29, 0.595, 16.452], [-12.517, 0.598, 16.422], [-4.024, 0.595, 16.445], [-7.082, 1.652, 17.678], [-11.327, 1.657, 17.664], [-2.825, 1.656, 17.678], [-7.918, 4.242, 17.678], [-12.166, 4.252, 17.662], [-3.662, 4.249, 17.679], [-4.953, 0.925, 18.499], [-9.209, 0.923, 18.494], [-0.696, 0.929, 18.497], [-5.79, 3.522, 18.498], [-10.046, 3.528, 18.492], [-1.534, 3.527, 18.493], [-6.989, 0.142, 19.729], [-11.24, 0.148, 19.731], [-2.728, 0.143, 19.73], [-8.016, 2.741, 19.731], [-12.257, 2.746, 19.731], [-3.755, 2.739, 19.731], [-4.584, 4.577, 19.733], [-8.846, 4.58, 19.735], [-0.339, 4.583, 19.736], [-6.162, 1.979, 19.73], [-10.407, 1.985, 19.729], [-1.9, 1.982, 19.73], [-4.954, 0.926, 20.965], [-9.211, 0.93, 20.97], [-0.698, 0.932, 20.972], [-5.791, 3.521, 20.964], [-10.048, 3.525, 20.967], [-1.535, 3.519, 20.97], [-7.92, 4.253, 21.783], [-12.17, 4.254, 21.799], [-3.661, 4.248, 21.783], [-7.084, 1.651, 21.783], [-11.333, 1.654, 21.801], [-2.827, 1.644, 21.784], [-4.86, 2.436, 23.018], [-9.119, 2.457, 23.03], [-0.6, 2.441, 23.039], [-5.879, 5.02, 23.01], [-10.144, 5.024, 23.022], [-1.621, 5.022, 23.024], [-6.721, 3.191, 23.018], [-10.982, 3.193, 23.043], [-2.456, 3.19, 23.012], [-8.295, 0.608, 23.015], [-12.527, 0.6, 23.048], [-4.03, 0.591, 23.023], [-7.064, 1.642, 24.247], [-11.332, 1.664, 24.292], [-2.815, 1.651, 24.247], [-7.913, 4.264, 24.254], [-12.156, 4.256, 24.291], [-3.644, 4.24, 24.254]]}, "structure_relaxed_in_r2scan": {"lattice_angstrom": [[0.0, 5.194, 0.0], [-12.754, 0.0, 0.0], [-4.313, -0.013, 39.503]], "species": ["Ni", "Ni", "Ni", "Ni", "Ni", "Ni", "B", "B", "B", "Ni", "Ni", "B", "B", "Ni", "B", "Ni", "Ni", "Ni", "Ni", "Ni", "Ni", "Ni", "Ni", "Ni", "B", "Ga", "N", "Ga", "Ga", "N", "N", "Ga", "N", "N", "Ga", "Ga", "N", "N", "N", "Ga", "Ga", "Ga", "N", "N", "Ga", "Ga", "Ga", "N", "N", "N", "Ga", "N", "N", "N", "Ga", "Ga", "Ga", "Ga", "N", "Ga", "N", "Ga", "N", "Ga", "N", "Ga", "N", "Ga", "N", "Ga", "N", "Ga", "N", "Ga", "N", "Ga", "N", "Ga", "N", "Ga", "N", "Ga", "N", "Ga", "N", "Ga", "N", "Ga", "N", "Ga", "N", "Ga", "N", "Ga", "N", "Ga", "N", "Ga", "N", "Ga", "N", "Ga", "N", "Ga", "N", "Ga", "N", "Ga", "N", "Ga", "N", "Ga", "N", "Ga", "N", "Ga", "N", "Ga", "N", "Ga", "N", "Ga", "Ga", "Ga", "N", "N", "N", "Ga", "N", "N", "N", "Ga", "Ga", "Ga", "N", "N", "Ga", "Ga", "Ga", "N", "N", "N", "Ga", "Ga", "N", "N", "Ga", "N", "N", "Ga", "Ga", "N", "Ga", "B", "Ni", "Ni", "Ni", "Ni", "Ni", "Ni", "Ni", "Ni", "Ni", "B", "Ni", "B", "B", "Ni", "Ni", "B", "B", "B", "Ni", "Ni", "Ni", "Ni", "Ni", "Ni", "Ni", "Ni", "Ni", "Ni", "Ni", "Ni", "Ni", "Ni", "Ni", "Ni", "Ni", "Ni", "B", "B", "B", "B", "B", "B", "Ni", "Ni", "Ni", "Ni", "Ni", "Ni", "Ni", "Ni", "Ni", "Ni", "Ni", "Ni", "Ni", "Ni", "Ni", "Ni", "Ni", "Ni", "B", "B", "B", "B", "B", "B", "Ni", "Ni", "Ni", "Ni", "Ni", "Ni", "Ni", "Ni", "Ni", "Ni", "Ni", "Ni", "Ni", "Ni", "Ni", "Ni", "Ni", "Ni", "B", "B", "B", "B", "B", "B", "Ni", "Ni", "Ni", "Ni", "Ni", "Ni"], "cartesian_positions_angstrom": [[-4.905, 0.946, -14.455], [-0.633, 0.902, -14.448], [-9.164, 0.923, -14.398], [-1.474, 3.544, -14.416], [-9.957, 3.53, -14.356], [-5.734, 3.575, -14.343], [-10.454, 1.943, -13.261], [-6.053, 1.996, -13.192], [-1.797, 1.958, -13.23], [-3.605, 2.764, -13.269], [-12.239, 2.732, -13.217], [-4.496, 4.617, -13.205], [-0.31, 4.575, -13.176], [-7.88, 2.81, -13.089], [-8.844, 4.608, -13.099], [-2.636, 0.132, -13.137], [-11.191, 0.111, -13.003], [-6.944, 0.169, -12.988], [-4.718, 1.025, -12.087], [-0.593, 0.939, -12.008], [-9.13, 1.04, -11.976], [-1.482, 3.43, -11.954], [-10.124, 3.351, -11.904], [-5.458, 3.461, -11.886], [-8.274, 2.69, -11.211], [-11.092, 5.235, -10.276], [-11.044, 3.309, -10.11], [-7.969, 5.275, -10.149], [-1.635, 5.211, -10.106], [-4.839, 3.227, -10.064], [-1.585, 3.287, -10.068], [-4.838, 5.156, -10.022], [-7.948, 3.257, -9.973], [-12.708, 0.689, -9.309], [-12.684, 2.648, -9.321], [-3.194, 2.601, -9.271], [-3.211, 0.654, -9.2], [-9.575, 0.66, -9.144], [-6.415, 0.632, -9.122], [-6.342, 2.56, -9.103], [-9.623, 2.594, -9.076], [-12.731, 5.201, -7.423], [-12.729, 3.246, -7.419], [-3.19, 3.232, -7.39], [-3.184, 5.183, -7.352], [-9.575, 5.189, -7.324], [-6.392, 5.175, -7.295], [-6.376, 3.229, -7.295], [-9.558, 3.246, -7.275], [-1.573, 0.643, -6.479], [-1.576, 2.607, -6.489], [-11.177, 0.649, -6.441], [-4.774, 0.635, -6.431], [-7.982, 0.637, -6.406], [-11.183, 2.604, -6.426], [-4.756, 2.591, -6.426], [-7.969, 2.585, -6.392], [-4.779, -0.002, -4.589], [-4.779, 3.238, -4.594], [-1.588, 0.003, -4.619], [-1.592, 3.235, -4.628], [-11.166, 0.002, -4.599], [-11.164, 3.242, -4.593], [-7.974, -0.004, -4.576], [-7.969, 3.241, -4.573], [-6.377, 2.599, -3.682], [-6.377, 0.642, -3.682], [-3.188, 2.599, -3.682], [-3.188, 0.642, -3.682], [0.0, 2.599, -3.682], [0.0, 0.642, -3.682], [-9.565, 2.599, -3.682], [-9.565, 0.642, -3.682], [-3.188, 0.002, -1.841], [-3.188, 3.239, -1.841], [0.0, 0.002, -1.841], [0.0, 3.239, -1.841], [-9.565, 0.002, -1.841], [-9.565, 3.239, -1.841], [-6.377, 0.002, -1.841], [-6.377, 3.239, -1.841], [-4.783, 2.599, -0.92], [-4.783, 0.642, -0.92], [-1.594, 2.599, -0.92], [-1.594, 0.642, -0.92], [-11.16, 2.599, -0.92], [-11.16, 0.642, -0.92], [-7.971, 2.599, -0.92], [-7.971, 0.642, -0.92], [-1.594, 0.002, 0.92], [-1.594, 3.239, 0.92], [-11.16, 0.002, 0.92], [-11.16, 3.239, 0.92], [-7.971, 0.002, 0.92], [-7.971, 3.239, 0.92], [-4.783, 0.002, 0.92], [-4.783, 3.239, 0.92], [-3.188, 2.599, 1.841], [-3.188, 0.642, 1.841], [0.0, 2.599, 1.841], [0.0, 0.642, 1.841], [-9.565, 2.599, 1.841], [-9.565, 0.642, 1.841], [-6.377, 2.599, 1.841], [-6.377, 0.642, 1.841], [0.0, 0.002, 3.682], [0.0, 3.239, 3.682], [-9.565, 0.002, 3.682], [-9.565, 3.239, 3.682], [-6.377, 0.002, 3.682], [-6.377, 3.239, 3.682], [-3.188, 0.002, 3.682], [-3.188, 3.239, 3.682], [-1.598, 2.595, 4.588], [-1.598, 0.641, 4.592], [-11.157, 2.593, 4.575], [-11.161, 0.644, 4.572], [-7.965, 2.6, 4.598], [-7.967, 0.645, 4.592], [-4.789, 2.6, 4.618], [-4.786, 0.639, 4.626], [-11.163, 5.182, 6.39], [-1.623, 5.189, 6.423], [-7.95, 5.201, 6.425], [-11.15, 3.235, 6.404], [-1.606, 3.233, 6.429], [-7.955, 3.247, 6.44], [-4.803, 5.204, 6.487], [-4.806, 3.241, 6.479], [-9.574, 0.649, 7.272], [-0.004, 0.633, 7.29], [-12.741, 2.579, 7.291], [-9.557, 2.592, 7.322], [-3.196, 2.587, 7.35], [-3.189, 0.636, 7.386], [-6.404, 0.65, 7.417], [-6.402, 2.604, 7.423], [-9.512, 5.191, 9.074], [-0.04, 5.158, 9.096], [-12.72, 3.23, 9.116], [-9.558, 3.257, 9.141], [-3.169, 3.252, 9.198], [-3.188, 5.199, 9.266], [-6.452, 5.246, 9.319], [-6.426, 3.287, 9.31], [-11.189, 0.661, 9.965], [-1.542, 2.56, 10.017], [-1.544, 0.632, 10.056], [-4.796, 0.692, 10.061], [-4.743, 2.615, 10.105], [-11.167, 2.677, 10.14], [-8.092, 0.712, 10.109], [-8.043, 2.638, 10.276], [-10.871, 0.092, 11.203], [-0.94, 0.856, 11.881], [-9.023, 0.748, 11.898], [-4.916, 0.825, 11.945], [-10.025, 3.635, 11.972], [-5.813, 3.526, 11.994], [-1.684, 3.614, 12.08], [-12.211, 2.758, 12.982], [-7.965, 2.702, 12.995], [-3.769, 2.722, 13.124], [-10.31, 2.004, 13.087], [-11.277, 0.207, 13.079], [-6.094, 1.969, 13.164], [-1.911, 2.01, 13.196], [-6.916, 0.127, 13.207], [-2.8, 0.158, 13.259], [-4.61, 4.546, 13.22], [-0.35, 4.584, 13.185], [-8.701, 4.533, 13.256], [-0.672, 0.97, 14.334], [-9.203, 0.926, 14.348], [-4.932, 0.938, 14.406], [-9.996, 3.511, 14.389], [-5.774, 3.488, 14.436], [-1.502, 3.533, 14.446], [-12.131, 4.27, 15.17], [-11.325, 1.687, 15.17], [-2.809, 1.69, 15.231], [-7.094, 1.661, 15.196], [-3.656, 4.248, 15.249], [-7.896, 4.266, 15.217], [-4.853, 2.433, 16.472], [-9.107, 2.444, 16.445], [-0.58, 2.444, 16.448], [-5.866, 5.046, 16.462], [-10.128, 5.055, 16.434], [-1.604, 5.07, 16.453], [-6.706, 3.197, 16.448], [-10.96, 3.207, 16.432], [-2.429, 3.218, 16.482], [-8.276, 0.607, 16.451], [-12.489, 0.607, 16.42], [-4.002, 0.605, 16.468], [-7.076, 1.657, 17.681], [-11.32, 1.664, 17.67], [-2.813, 1.665, 17.697], [-7.903, 4.256, 17.681], [-12.15, 4.268, 17.666], [-3.646, 4.261, 17.702], [-4.948, 0.926, 18.516], [-9.202, 0.922, 18.505], [-0.686, 0.927, 18.516], [-5.781, 3.515, 18.512], [-10.034, 3.525, 18.499], [-1.515, 3.525, 18.51], [-6.983, 0.137, 19.739], [-11.234, 0.145, 19.745], [-2.719, 0.139, 19.754], [-8.007, 2.736, 19.737], [-12.246, 2.742, 19.746], [-3.742, 2.735, 19.752], [-4.576, 4.573, 19.742], [-8.843, 4.579, 19.744], [-0.331, 4.582, 19.753], [-6.15, 1.976, 19.748], [-10.395, 1.985, 19.738], [-1.882, 1.982, 19.747], [-4.943, 0.917, 20.979], [-9.21, 0.927, 20.981], [-0.691, 0.927, 20.992], [-5.777, 3.522, 20.975], [-10.039, 3.523, 20.975], [-1.523, 3.518, 20.986], [-7.912, 4.26, 21.794], [-12.158, 4.26, 21.822], [-3.648, 4.253, 21.811], [-7.078, 1.662, 21.789], [-11.329, 1.668, 21.825], [-2.821, 1.656, 21.81], [-4.857, 2.447, 23.029], [-9.12, 2.47, 23.039], [-0.595, 2.455, 23.058], [-5.87, 5.027, 23.019], [-10.143, 5.038, 23.044], [-1.615, 5.038, 23.047], [-6.72, 3.2, 23.022], [-10.988, 3.201, 23.071], [-2.448, 3.201, 23.04], [-8.294, 0.619, 23.01], [-12.516, 0.607, 23.062], [-4.016, 0.597, 23.045], [-7.066, 1.648, 24.242], [-11.343, 1.67, 24.322], [-2.824, 1.666, 24.276], [-7.913, 4.283, 24.261], [-12.15, 4.28, 24.324], [-3.626, 4.255, 24.297]]}}], "notes_on_the_results": {"notes": ["the search could add or remove atoms at the chemical potentials given, as if from a reservoir, and the interface energy includes what that gained; had the two crystals been their only source, with pure elements left over, the same cells would give 2.12 J/m², or less if those elements reacted in turn"]}, "run_times": ["structure search with the learned potential PET-MAD, 2 runs (120 to 250 atoms): 570 to 1,003 s each on 16 vCPUs (AMD EPYC, Intel Xeon).", "r²SCAN relaxation in our DFT code, 2 runs (120 to 250 atoms): 219 to 916 s each on 16 vCPUs (Intel Xeon).", "r²SCAN single point in our DFT code (120 atoms): 907 s on 16 vCPUs (Intel Xeon).", "r²SCAN single point in our DFT code (250 atoms): 484 s on 60 vCPUs (Intel Xeon)."]}